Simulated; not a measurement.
{"formula": "VNi3", "space_group": "I4/mmm", "property": "relaxed structure and ground state", "method": {"name": "r²SCAN", "program": "ABINIT 10.8.3", "in_general": "The crystal is relaxed with density functional theory in ABINIT, a plane-wave PAW code, using r²SCAN, a meta-GGA functional, with spin. DFT starts from a learned potential's guess (PET-MAD or PET-OMat) where that lies near the starting structure, and from the starting structure too where the guess goes far. A few collinear magnetic orders are tried wherever a moment survives, and the relaxation keeps the starting symmetry unless such an order lowers it. All this is at 0 K, for perfectly ordered crystals, without zero-point energy, spin–orbit coupling, a Hubbard U or long-range dispersion forces. ABINIT's PAW files are the JTH set, which was made with PBE."}, "values": {"volume_Å3_per_atom": 10.92, "density_g_per_cm3": 8.63, "formation_energy_eV_per_atom": -0.22, "band_gap_eV": 0.0, "magnetic_order": "none"}, "structure": {"cell": {"a": 3.495, "c": 7.147}, "sites": [["V", "2a", 0, 0, 0], ["Ni", "2b", 0, 0, 0.5], ["Ni", "4d", 0, 0.5, 0.25]], "relaxed_in": "r²SCAN", "starting_structure": "a measured one from the Crystallography Open Database", "before_relaxation": {"space_group": "I4/mmm", "cell": {"a": 3.54, "c": 7.22}, "sites": [["V", "2a", 0, 0, 0], ["Ni", "2b", 0, 0, 0.5], ["Ni", "4d", 0, 0.5, 0.25]]}}, "measured": ["Measured at an unlisted temperature: a = 3.540 Å and c = 7.220 Å (High Temp. Alloys: Theory Des., Conf. Proc., page 115, 1984; COD 1537762). The relaxed volume is 3.5% smaller."], "notes_on_the_results": {"notes": ["Relaxed VNi₃: space group I4/mmm, 4 atoms in the primitive cell, 10.92 Å³ per atom, 8.63 g/cm³", "Neighbours: V has 12 Ni (4 at 2.47 and 8 at 2.50 Å) [cuboctahedron]. Ni1 has 4 V at 2.47 Å and 8 Ni at 2.50 Å [cuboctahedron]. Ni2 has 8 Ni (4 at 2.47 and 4 at 2.50 Å) and 4 V at 2.50 Å [cuboctahedron]. The shortest V–V distance is 3.50 Å.", "Formation energy: −0.220 eV per atom, from bcc V (space group Im-3m) and ferromagnetic fcc Ni (space group Fm-3m).", "Magnetism: no moments. No lower state came from starting with parallel or opposed spins.", "Band gap (r²SCAN): none, so it is a metal. The density of states at the Fermi level, averaged over about 0.1 eV, is 0.56 per eV per atom."]}, "run_times": {"this_calculation": ["ABINIT, r²SCAN single point, 8 runs (light settings): from 1.7 min (4 atoms, 600 k-points) to 32 min (8 atoms, 300 k-points, spin-polarised) on 16 vCPUs, summing to 72 min.", "The learned potential PET-OMat, finite-difference Hessian to precondition DFT's relaxation, 2 runs (4 atoms): 8 s each on 4 vCPUs (AMD EPYC).", "ABINIT, r²SCAN relaxation, 2 runs (4 atoms): 3.1 min (432 k-points, 3 steps) and 7.0 min (15×15×15 k-mesh, 2 steps) on 16 vCPUs.", "ABINIT, r²SCAN single point with band energies (4 atoms, 972 k-points, bands at 307 k-points): 2.5 min on 16 vCPUs (Intel Xeon).", "Together these used 23 vCPU-hours."]}}